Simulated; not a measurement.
{"formula": "MgVSn4", "space_group": "I4/mcm", "property": "magnetic ground state among collinear orders", "method": {"name": "r²SCAN", "program": "dft", "known_error": "On metals of V to Ni other than oxides and halides in our tests, it told rightly whether a magnet has a net moment or is an antiferromagnet in 82 of 96, made strong magnets' net moments 14% too large on average, and gave moments to 13 of 22 that have no magnetic order. Its competing phases and elements may have used any of our builds. Put on one zero, their energies agreed within 0.13 meV per atom in nine of ten, but about one magnetic run in fifty ended in another state."}, "notes": ["The moments are spins alone, and a site's is that within a sphere whose radius is about 0.4 of its atom's shortest bond.", "The values with spin–orbit coupling rest on a further run, with no atom moved and the spins started along c. All the others leave it out.", "Moments that are too large can reverse the polarisation's sign, as they do in iron.", "r²SCAN puts grey tin, the reference for Sn, about 0.1 eV per atom too far below white tin, the metal (against the real difference in Mehl et al., arXiv:2010.07168). So a metal's formation energy can be about 0.1 eV too high for each Sn atom, as our fit to measured intermetallics also finds, with a wide scatter. That changes its energy above the hull only where elemental Sn is a competing phase.", "In our tests r²SCAN made most magnetic metals' net moments too large, a few by over half. A weak moment can be several times too large, and even a large one may not be real."], "caution": "Some of these results are doubtful; see the notes after them.", "structure": {"cell": {"a": 6.901, "c": 11.62}, "sites": [["Mg", "4c", 0, 0, 0], ["V", "4a", 0, 0, 0.25], ["Sn", "16l", 0.156, 0.656, 0.1379]], "relaxed_in": "r²SCAN", "starting_structure": "a calculated one from the Alexandria database"}, "values": {"magnetic_order": "ferromagnetic", "kind_of_order_is_decided_in_this_method": true, "net_moment_μB_per_formula_unit": 2.69, "magnetisation_T": 0.23, "site_moments_μB": {"V": 2.33}, "spin_polarisation_at_fermi_level_percent": -58, "with_spin_orbit": {"sizes_of_spin_moments_μB": {"V": 2.34}, "net_spin_moment_μB_per_formula_unit": 2.69}, "without_it_on_the_same_k_points": {"sizes_of_spin_moments_μB": {"V": 2.35}, "net_spin_moment_μB_per_formula_unit": 2.7}, "list_of_orders": [{"order": "parallel spins", "energy_meV_per_magnetic_atom": 0}, {"order": "spins opposed in none of the V–V pairs at 4.87 Å and half at 5.84 Å", "energy_meV_per_magnetic_atom": 24}, {"order": "spins opposed in none of the V–V pairs at 4.87 Å and all at 5.84 Å", "energy_meV_per_magnetic_atom": 50}, {"order": "spins opposed in half of the V–V pairs at 4.87 Å and half at 5.84 Å", "energy_meV_per_magnetic_atom": 132}, {"order": "spins opposed in all of the V–V pairs at 4.87 Å and none at 5.84 Å", "energy_meV_per_magnetic_atom": 224}]}, "ground_state": {"method": "r²SCAN", "program": "dft", "energy_above_hull_meV_per_atom": 85}, "notes_on_the_results": {"notes": ["By their coarse meshes of k-points, the list's energies can be several meV off.", "The polarisation is averaged over about 0.1 eV, and is negative since it favours the minority spin.", "This is the lowest state found from nine collinear starts. The list's distances and energies, per V, are from rougher runs with fewer k-points, on the structure relaxed from parallel spins. With the two compared states relaxed and with the full k-points, the best other state of short period (spins opposed in none of the pairs at 4.87 Å and all at 5.84 Å) lies 55 meV per V higher. An order that turns over less often, as with two layers up and two down, or unevenly, as with one spin in four, lies closer to parallel spins, at +29 meV per V with the full k-points, but isn't counted as the best other state. The list leaves out further states, from +139 up."]}}